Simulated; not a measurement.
{"formula": "AgCuZnSnTe4", "space_group": "I-4", "property": "Seebeck coefficient against doping and temperature", "of": {"carriers": "electrons"}, "method": {"name": "Boltzmann equation at a constant relaxation time, on r²SCAN's bands with spin–orbit coupling and without rVV10", "program": "The DFT code and BoltzTraP2 26.3.1", "known_error": "In our tests on six undoped semimetals at 300 K, it had the wrong sign in four, and missed the measured coefficients by 9 to 177 μV/K. In later tests with the DFT code on ScAs and WSi₂, whose bands overlap by over 1 eV, it had the right signs, and missed their small coefficients by up to 7 μV/K. Our only test on a doped crystal whose bands overlap by over 0.1 eV in r²SCAN was Cu₃SbSe₄, which is really a semiconductor, and there it missed measured coefficients by up to 340 μV/K."}, "notes": ["BoltzTraP2 interpolated the bands from 571 k-points that symmetry leaves distinct, and misses further points near the edges by about 1 meV.", "Each mass is that of one parabolic band with as many electrons and the same conductivity or Seebeck coefficient. Those are of the electrons alone, and count the undoped crystal's own among them.", "The values without an axis are for grains of all orientations side by side.", "While one sign of carrier conducts, the coefficient depends on how the relaxation time changes with energy, and not on its length. The second set of values has scattering in proportion to the density of states, which in doped crystals missed measurements by more, nearly always falling short, and sometimes had the wrong sign. Among undoped semimetals it had the measured sign in CoSi, NbP, NbAs, TaAs and ScAs, but on r²SCAN's bands not in Fe₂VAl.", "Doping only moves the Fermi level in the static crystal's bands, which is crude at 10²¹ per cm³. Phonon drag and polarons are left out, and whether the crystal can be so doped or so heated isn't calculated.", "The remaining notes are on the crystal's structure and ground state.", "r²SCAN+rVV10 puts Cu's and Ag's filled d levels too high, so such a compound's gap is typically 0.6 to 1.1 eV too narrow, and can close."], "caution": "Some of these results are doubtful; see the notes after them.", "values": {"net_doping_per_cm3": [1e+18, 1e+19, 1e+20, 1e+21], "seebeck_coefficient_microvolt_per_K": {"300 K": [-18, -25, -54, -23], "600 K": [-26, -34, -77, -48], "900 K": [-22, -27, -71, -69]}, "seebeck_coefficient_with_scattering_by_density_of_states_microvolt_per_K": {"300 K": [-52, -55, -25, 15], "600 K": [-51, -52, -40, 21], "900 K": [-41, -41, -38, 20]}, "seebeck_coefficient_by_axis_microvolt_per_K": {"a": {"300 K": [-25, -32, -57, -25], "600 K": [-40, -47, -86, -53], "900 K": [-42, -47, -88, -75]}, "c": {"300 K": [1, -6, -44, -6], "600 K": [10, 3, -46, -13], "900 K": [35, 30, -12, -18]}}, "conductivity_over_relaxation_time_1e18_per_ohm_m_s": {"300 K": [5.3, 5.4, 9.7, 44], "600 K": [7.6, 7.7, 11, 43], "900 K": [11, 11, 13, 41]}, "conductivity_over_relaxation_time_by_axis_1e18_per_ohm_m_s": {"a": {"300 K": [5.6, 5.8, 11, 59], "600 K": [8.2, 8.4, 12, 57], "900 K": [12, 12, 15, 54]}, "c": {"300 K": [4.6, 4.6, 7.0, 13], "600 K": [6.2, 6.3, 7.5, 14], "900 K": [8.3, 8.3, 8.5, 14]}}, "undoped_seebeck_coefficient_microvolt_per_K": {"300 K": -17, "600 K": -25, "900 K": -21}, "undoped_seebeck_coefficient_with_scattering_by_density_of_states_microvolt_per_K": {"300 K": -51, "600 K": -51, "900 K": -41}, "undoped_seebeck_coefficient_by_axis_microvolt_per_K": {"a": {"300 K": -24, "600 K": -39, "900 K": -41}, "c": {"300 K": 1, "600 K": 11, "900 K": 36}}, "undoped_conductivity_over_relaxation_time_1e18_per_ohm_m_s": {"300 K": 5.3, "600 K": 7.5, "900 K": 11}, "undoped_conductivity_over_relaxation_time_by_axis_1e18_per_ohm_m_s": {"a": {"300 K": 5.6, "600 K": 8.2, "900 K": 12}, "c": {"300 K": 4.6, "600 K": 6.2, "900 K": 8.4}}, "undoped_carriers_of_each_sign_per_cm3": {"300 K": 3.2e+19, "600 K": 5.2e+19, "900 K": 8.5e+19}, "fermi_level_above_the_conduction_band_bottom_eV": {"300 K": [0.09, 0.1, 0.19, 0.52], "600 K": [0.1, 0.11, 0.18, 0.5], "900 K": [0.11, 0.12, 0.17, 0.47]}, "conductivity_mass_in_electron_masses": {"300 K": [0.26, 0.26, 0.3, 0.64], "600 K": [0.3, 0.3, 0.33, 0.66], "900 K": [0.36, 0.36, 0.39, 0.69]}, "seebeck_mass_in_electron_masses": {"300 K": [0.37, 0.37, 0.43, 0.77], "600 K": [0.42, 0.42, 0.46, 0.82], "900 K": [0.48, 0.49, 0.51, 0.79]}, "highest_power_factor_over_relaxation_time_1e10_W_per_m_K2_s": {"300 K": 3.0, "600 K": 10, "900 K": 19}, "doping_at_that_power_factor_per_cm3": {"300 K": 1e+20, "600 K": 1e+21, "900 K": 9e+20}, "seebeck_coefficient_at_that_power_factor_microvolt_per_K": {"300 K": -49, "600 K": -48, "900 K": -71}, "overlap_of_these_bands_eV": 0.15}, "structure": {"cell": {"a": 6.198, "c": 12.423}, "sites": [["Ag", "2a", 0, 0, 0], ["Cu", "2b", 0, 0, 0.5], ["Zn", "2c", 0, 0.5, 0.25], ["Sn", "2d", 0, 0.5, 0.75], ["Te", "8g", 0.2263, 0.2468, 0.3807]], "relaxed_in": "r²SCAN+rVV10", "starting_structure": "a calculated one from the Open Quantum Materials Database"}, "ground_state": {"method": "r²SCAN+rVV10", "program": "dft", "energy_above_hull_meV_per_atom": 26, "magnetic_order": "none"}, "notes_on_the_results": {"notes": ["The undoped crystal's own electrons and holes change the coefficient by 10 μV/K or more up to 10¹⁹ per cm³ at 300 K, up to 10²⁰ at 600 K and up to 10²⁰ at 900 K, and the second set's often at heavier doping and lower temperature too. Those values hang on the overlap, and on giving electrons and holes the same relaxation time. r²SCAN can close a real gap. HSE06 gives these bands a gap of 0.24 eV.", "The bands have an overlap of 0.15 eV, against a gap or overlap of under 0.05 eV without spin–orbit coupling. A narrow gap or an overlap can change much with the method, and these results with it.", "Within 0.3 eV of their bottom, the conduction bands have minima at the zone-boundary point k = (0.5, 0.5, 0) (2 valleys) and at Γ (one valley, 0.16 eV higher). Here k is in the reciprocal axes of the conventional cell. Valleys with a barrier of under 15 meV between them count as one.", "If the real crystal has a gap, even HSE06 may leave it too narrow or closed, since the structure was relaxed without one, which can move the bonds that set it.", "The undoped values hang on the overlap, and the coefficient above all on the assumption that electrons and holes have the same relaxation time.", "The highest power factor is sought among the dopings of 10¹⁷ to 10²¹ per cm³ that give the coefficient the carriers' own sign, and leave the Fermi level within 0.5 eV of the overlap. At 600 K it is still rising at one of those limits. At 300, 600 and 900 K its coefficient is under 100 μV/K in size, so the carriers' own conduction of heat would leave a poor thermoelectric."]}, "run_times": {"this_property": ["r²SCAN single point, 2 runs (8 atoms): 9 s (36 k-points) and 49 s (432 k-points) on 4 vCPUs (Intel Xeon).", "r²SCAN single point with band energies, 2 runs (8 atoms, 200 k-points): 33 s (bands at 18 k-points) and 54 s (bands at 143 k-points) on 4 vCPUs (Intel Xeon).", "r²SCAN single point with band energies (8 atoms, 200 k-points, bands at 476 k-points): 4 s on one H100 GPU.", "r²SCAN+SOC single point with band energies, 4 runs (8 atoms, 245 k-points): from 36 s (bands at 26 k-points) to 2.0 min (bands at 260 k-points) on 16 vCPUs (AMD EPYC), summing to 5.5 min.", "BoltzTraP2, band interpolation and Boltzmann transport (8 atoms, 8 bands, 571 irreducible k-points): 10 s on 4 vCPUs (Intel Xeon).", "BoltzTraP2, band interpolation and search for valleys (8 atoms, 8 bands, 571 irreducible k-points): 13 s on 4 vCPUs (Intel Xeon).", "Together these used 99 vCPU-minutes and 4 s of an H100."]}}